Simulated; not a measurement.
{"series": "The ions of Ti(SiH3)₄₋ₙ(OMe)ₙ, in the gas", "what_changes": "the number of SiH3 ligands that OMe replaces, n", "about": "These values are gathered from the members' own records, and the series may have further members that aren't given here. A pair of members is compared in the methods that have both. The methods disagree on it if two put it in opposite orders, each by more than any stated margin, and it's otherwise too close to tell if one is within that margin. Signs are counted likewise. A percentage is null where the mean size is within the margin. Agreement between methods doesn't show that they're right.", "quantities": [{"quantity": "the vertical ionisation energy, in eV", "methods_and_checks": ["Single points in PySCF, in a triple-zeta basis with diffuse functions (quadruple zeta for CCSD(T)), on ωB97X-D3(BJ) structures, with a shared spin–orbit shift and, unless the value is vertical, zero-point energy. A member may never have been made. The check that follows covers only the members that are marked as within it. On 24 measured vertical ionisation energies of transition metals' compounds (d⁰ and d¹⁰ halides and oxides, metallocenes and two carbonyls), ωB97M-V is off by a mean of 0.22 eV (2.3%), which passes the limit of 5% that was set beforehand, as do its trends."], "members": [{"member": "Ti(SiH3)4", "note": "In the reference determinant of CCSD(T), Ti(SiH3)4⁺ at the neutral's structure is a mixture of spins (⟨S²⟩ is 0.91, against 0.75 for a pure doublet), which makes CCSD(T) and B2GP-PLYP-D3(BJ) less sure.", "ωB97M-V": 8.8, "PBE0-D3(BJ)": 8.57, "r²SCAN-D4": 8.47, "B2GP-PLYP-D3(BJ)": 9.31, "CCSD(T)": 8.94}, {"member": "Ti(SiH3)(OMe)3", "ωB97M-V": 8.58, "PBE0-D3(BJ)": 8.33, "r²SCAN-D4": 8.16, "B2GP-PLYP-D3(BJ)": 8.31}, {"member": "Ti(OMe)4", "ωB97M-V": 9.78, "PBE0-D3(BJ)": 9.29, "r²SCAN-D4": 8.82, "B2GP-PLYP-D3(BJ)": 9.72, "CCSD(T)": 9.82}], "agreement": {"margin": 0.05, "all methods": {"on_each_member's_sign": {"agree": 3, "disagree": 0}, "on_each_pair's_order": {"agree": 3, "disagree": 0}}, "PBE0-D3(BJ) against ωB97M-V": {"on_each_member's_sign": {"agree": 3, "disagree": 0}, "on_each_pair's_order": {"agree": 3, "disagree": 0}, "mean_difference": -0.323, "mean_absolute_difference_as_percent_of_the_mean_size": 3.6, "mean_absolute_difference_in_changes_between_members_as_percent_of_their_mean_size": 21.7}, "r²SCAN-D4 against ωB97M-V": {"on_each_member's_sign": {"agree": 3, "disagree": 0}, "on_each_pair's_order": {"agree": 3, "disagree": 0}, "mean_difference": -0.57, "mean_absolute_difference_as_percent_of_the_mean_size": 6.3, "mean_absolute_difference_in_changes_between_members_as_percent_of_their_mean_size": 52.5}, "B2GP-PLYP-D3(BJ) against ωB97M-V": {"on_each_member's_sign": {"agree": 3, "disagree": 0}, "on_each_pair's_order": {"agree": 3, "disagree": 0}, "mean_difference": 0.06, "mean_absolute_difference_as_percent_of_the_mean_size": 3.1, "mean_absolute_difference_in_changes_between_members_as_percent_of_their_mean_size": 65.0}, "CCSD(T) against ωB97M-V": {"on_each_member's_sign": {"agree": 2, "disagree": 0}, "on_each_pair's_order": {"agree": 1, "disagree": 0}, "mean_difference": 0.09, "mean_absolute_difference_as_percent_of_the_mean_size": 1.0, "mean_absolute_difference_in_changes_between_members_as_percent_of_their_mean_size": 10.2}}}, {"quantity": "the adiabatic ionisation energy, in eV", "methods_and_checks": ["Single points in PySCF, in a triple-zeta basis with diffuse functions (quadruple zeta for CCSD(T)), on ωB97X-D3(BJ) structures, with a shared spin–orbit shift and, unless the value is vertical, zero-point energy. A member may never have been made. Each ion has the lowest form that any start reached. Other isomers weren't searched for, and may lie lower. The check that follows covers only the members that are marked as within it. On 23 measured adiabatic ionisation energies of transition metals' compounds (small oxides, carbonyls, Cp compounds and three monofluorides), ωB97M-V is off by a mean of 0.22 eV (2.9%), which passes the limit of 5% that was set beforehand, as do its trends."], "members": [{"member": "Ti(SiH3)4", "note": "Ti(SiH3)4⁺ has 1 stretched or broken Si–H bond (2.69 Å), 4 new Ti–H contacts at a bonding distance (1.91, 1.92, 1.98, 2.01 Å), 2 new Si–Si contacts at a bonding distance (2.31, 2.40 Å) and 1 new Si–H contact at a bonding distance (1.57 Å). So this value isn't comparable with an intact ion's. ωB97M-V is 0.44 eV from CCSD(T) for this value, so the main value is unsure.", "ωB97M-V": 5.0, "PBE0-D3(BJ)": 5.07, "r²SCAN-D4": 5.42, "B2GP-PLYP-D3(BJ)": 5.41, "CCSD(T)": 5.44}, {"member": "Ti(SiH3)(OMe)3", "note": "Ti(SiH3)(OMe)3⁺ has 1 new Si–O contact at a bonding distance (1.73 Å). So this value isn't comparable with an intact ion's.", "ωB97M-V": 6.14, "PBE0-D3(BJ)": 6.36, "r²SCAN-D4": 6.53, "B2GP-PLYP-D3(BJ)": 6.3}, {"member": "Ti(OMe)4", "ωB97M-V": 8.85, "PBE0-D3(BJ)": 8.69, "r²SCAN-D4": 8.56, "B2GP-PLYP-D3(BJ)": 8.82, "CCSD(T)": 8.92}], "agreement": {"margin": 0.05, "all methods": {"on_each_member's_sign": {"agree": 3, "disagree": 0}, "on_each_pair's_order": {"agree": 3, "disagree": 0}}, "PBE0-D3(BJ) against ωB97M-V": {"on_each_member's_sign": {"agree": 3, "disagree": 0}, "on_each_pair's_order": {"agree": 3, "disagree": 0}, "mean_difference": 0.0433, "mean_absolute_difference_as_percent_of_the_mean_size": 2.3, "mean_absolute_difference_in_changes_between_members_as_percent_of_their_mean_size": 9.9}, "r²SCAN-D4 against ωB97M-V": {"on_each_member's_sign": {"agree": 3, "disagree": 0}, "on_each_pair's_order": {"agree": 3, "disagree": 0}, "mean_difference": 0.173, "mean_absolute_difference_as_percent_of_the_mean_size": 5.5, "mean_absolute_difference_in_changes_between_members_as_percent_of_their_mean_size": 18.4}, "B2GP-PLYP-D3(BJ) against ωB97M-V": {"on_each_member's_sign": {"agree": 3, "disagree": 0}, "on_each_pair's_order": {"agree": 3, "disagree": 0}, "mean_difference": 0.18, "mean_absolute_difference_as_percent_of_the_mean_size": 3.0, "mean_absolute_difference_in_changes_between_members_as_percent_of_their_mean_size": 11.4}, "CCSD(T) against ωB97M-V": {"on_each_member's_sign": {"agree": 2, "disagree": 0}, "on_each_pair's_order": {"agree": 1, "disagree": 0}, "mean_difference": 0.255, "mean_absolute_difference_as_percent_of_the_mean_size": 3.7, "mean_absolute_difference_in_changes_between_members_as_percent_of_their_mean_size": 9.6}}}, {"quantity": "the adiabatic electron affinity, in eV", "methods_and_checks": ["Single points in PySCF, in a triple-zeta basis with diffuse functions (quadruple zeta for CCSD(T)), on ωB97X-D3(BJ) structures, with a shared spin–orbit shift and, unless the value is vertical, zero-point energy. A member may never have been made. Each ion has the lowest form that any start reached. Other isomers weren't searched for, and may lie lower. The check that follows covers only the members that are marked as within it. On 36 measured adiabatic electron affinities of transition metals' compounds (mostly oxides and carbonyls, with only two halides), ωB97M-V is off by a mean of 0.20 eV (9.8%), which passes the limit of 12% that was set beforehand, as do its trends."], "members": [{"member": "Ti(SiH3)4", "ωB97M-V": 3.17, "PBE0-D3(BJ)": 3.03, "r²SCAN-D4": 2.8, "B2GP-PLYP-D3(BJ)": 2.71, "CCSD(T)": 2.93}, {"member": "Ti(SiH3)(OMe)3", "ωB97M-V": 1.02, "PBE0-D3(BJ)": 0.87, "r²SCAN-D4": 0.65, "B2GP-PLYP-D3(BJ)": 0.61}, {"member": "Ti(OMe)4", "ωB97M-V": 0.5, "PBE0-D3(BJ)": 0.32, "r²SCAN-D4": 0.04, "B2GP-PLYP-D3(BJ)": 0.16, "CCSD(T)": 0.23}], "agreement": {"margin": 0.05, "all methods": {"on_each_member's_sign": {"agree": 2, "disagree": 0, "too_close_to_tell": 1}, "on_each_pair's_order": {"agree": 3, "disagree": 0}}, "PBE0-D3(BJ) against ωB97M-V": {"on_each_member's_sign": {"agree": 3, "disagree": 0}, "on_each_pair's_order": {"agree": 3, "disagree": 0}, "mean_difference": -0.157, "mean_absolute_difference_as_percent_of_the_mean_size": 10.0, "mean_absolute_difference_in_changes_between_members_as_percent_of_their_mean_size": 1.5}, "r²SCAN-D4 against ωB97M-V": {"on_each_member's_sign": {"agree": 2, "disagree": 0, "too_close_to_tell": 1}, "on_each_pair's_order": {"agree": 3, "disagree": 0}, "mean_difference": -0.4, "mean_absolute_difference_as_percent_of_the_mean_size": 25.6, "mean_absolute_difference_in_changes_between_members_as_percent_of_their_mean_size": 3.4}, "B2GP-PLYP-D3(BJ) against ωB97M-V": {"on_each_member's_sign": {"agree": 3, "disagree": 0}, "on_each_pair's_order": {"agree": 3, "disagree": 0}, "mean_difference": -0.403, "mean_absolute_difference_as_percent_of_the_mean_size": 25.8, "mean_absolute_difference_in_changes_between_members_as_percent_of_their_mean_size": 4.5}, "CCSD(T) against ωB97M-V": {"on_each_member's_sign": {"agree": 2, "disagree": 0}, "on_each_pair's_order": {"agree": 1, "disagree": 0}, "mean_difference": -0.255, "mean_absolute_difference_as_percent_of_the_mean_size": 13.9, "mean_absolute_difference_in_changes_between_members_as_percent_of_their_mean_size": 1.1}}}, {"quantity": "the peak of the total cross section for ionisation by electrons, in Å²", "methods_and_checks": ["The binary-encounter-Bethe (BEB) model, on PySCF's Hartree–Fock orbitals with its threshold moved to DFT's ionisation energy, or on G₀W₀'s levels from ωB97X-D3(BJ). Both have core potentials beyond Ne. On 1 measured peak cross section of a transition metal's compound, BEB on Hartree–Fock's levels is off by 0.30 Å² (2.0%), but that is too few to judge."], "members": [{"member": "Ti(SiH3)4", "BEB on Hartree–Fock's levels": 22.5, "BEB on G₀W₀'s levels": 23.9}, {"member": "Ti(SiH3)(OMe)3", "BEB on Hartree–Fock's levels": 20.1, "BEB on G₀W₀'s levels": 23.3}, {"member": "Ti(OMe)4", "BEB on Hartree–Fock's levels": 20.3, "BEB on G₀W₀'s levels": 23.5}], "agreement": {"BEB on G₀W₀'s levels against BEB on Hartree–Fock's levels": {"on_each_member's_sign": {"agree": 3, "disagree": 0}, "on_each_pair's_order": {"agree": 3, "disagree": 0}, "mean_difference": 2.6, "mean_absolute_difference_as_percent_of_the_mean_size": 12.4, "mean_absolute_difference_in_changes_between_members_as_percent_of_their_mean_size": 75.0}}}, {"quantity": "the mean static electronic polarisability, in Å³", "methods_and_checks": ["ωB97M-V without its VV10 term, in PySCF, with all electrons in x2c-TZVPPall and diffuse functions. The polarisability is the electronic part alone, from the dipole in small static fields. The check that follows covers only the members that are marked as within it. On 16 measured polarisabilities (of hydrides, halides, three metallocenes and OsO4), ωB97M-V is off by a mean of 0.31 Å³ (3.6%), which passes the limit of 6% that was set beforehand, as do its trends."], "members": [{"member": "Ti(SiH3)4", "ωB97M-V": 28.0}, {"member": "Ti(SiH3)(OMe)3", "ωB97M-V": 19.2}, {"member": "Ti(OMe)4", "ωB97M-V": 16.4}]}]}